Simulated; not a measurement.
{"series": "Binding of C₄H₄O₄²⁻, to give M(II) with 1 × succinate, at a net charge of 0", "what_changes": "the element M", "about": "These values are gathered from the members' own records, and the series may have further members that aren't given here. A pair of members is compared in the methods that have both. The methods disagree on it if two put it in opposite orders, each by more than any stated margin, and it's otherwise too close to tell if one is within that margin. Signs are counted likewise. A percentage is null where the mean size is within the margin. Agreement between methods doesn't show that they're right.", "quantities": [{"quantity": "log₁₀ K of binding, with 12 outer waters", "methods_and_checks": ["Single points in def2-TZVPD and SMD water, with any CCSD(T) in a local approximation (DLPNO) and near its basis limit, on B3LYP-D4's structures and vibrations of the lowest forms that a learned potential proposed, at 25 °C. Any CCSD(T) has ωB97M-V's outer waters. All methods share their arrangements, which scatter by about 6 kJ/mol a solute, so small differences between members may be chance. Against 553 binding constants that were measured, or follow from measured constants, ωB97M-V's values with 12 outer waters were 2.5 powers of ten off on average (50% of their mean size), with a mean error of +1.8. The other methods' average misses were: PBE0-D3(BJ) 3.3, r²SCAN-D4 2.9, CCSD(T) 2.5 (on 131). Between like-charged cases that differ only in the ion or the ligand, the 2741 changes were off by 67% of their measured mean size, and 92% of the 1754 of a power of ten or more had the right sign. Within one oxidation state, the 2708 changes were off by 67% of their measured mean size, and 92% of the 1736 of a power of ten or more had the right sign. The check of ωB97M-V, whose marks were 2 powers of ten, 50% and 85%, was missed."], "members": [{"member": "Co", "note": "[Co(H₂O)₆]²⁺ + C₄H₄O₄²⁻ ⇌ [Co(C₄H₄O₄)(H₂O)₅] + H₂O.", "ωB97M-V": 6.5, "PBE0-D3(BJ)": 7.5, "r²SCAN-D4": 6.8}, {"member": "Ni", "note": "[Ni(H₂O)₆]²⁺ + C₄H₄O₄²⁻ ⇌ [Ni(C₄H₄O₄)(H₂O)₅] + H₂O.", "ωB97M-V": 7.0, "PBE0-D3(BJ)": 7.6, "r²SCAN-D4": 7.5}, {"member": "Cu", "note": "[Cu(H₂O)₆]²⁺ + C₄H₄O₄²⁻ ⇌ [Cu(C₄H₄O₄)(H₂O)₅] + H₂O.", "ωB97M-V": 6.8, "PBE0-D3(BJ)": 7.9, "r²SCAN-D4": 7.5}, {"member": "Zn", "note": "[Zn(H₂O)₆]²⁺ + C₄H₄O₄²⁻ ⇌ [Zn(C₄H₄O₄)(H₂O)₅] + H₂O.", "ωB97M-V": 5.9, "PBE0-D3(BJ)": 6.9, "r²SCAN-D4": 6.2}], "agreement": {"margin": 0.5, "all methods": {"on_each_member's_sign": {"agree": 4, "disagree": 0}, "on_each_pair's_order": {"agree": 3, "disagree": 0, "too_close_to_tell": 3}}, "PBE0-D3(BJ) against ωB97M-V": {"on_each_member's_sign": {"agree": 4, "disagree": 0}, "on_each_pair's_order": {"agree": 3, "disagree": 0, "too_close_to_tell": 3}, "mean_difference": 0.925, "mean_absolute_difference_as_percent_of_the_mean_size": 14.1, "mean_absolute_difference_in_changes_between_members_as_percent_of_their_mean_size": 41.7}, "r²SCAN-D4 against ωB97M-V": {"on_each_member's_sign": {"agree": 4, "disagree": 0}, "on_each_pair's_order": {"agree": 3, "disagree": 0, "too_close_to_tell": 3}, "mean_difference": 0.45, "mean_absolute_difference_as_percent_of_the_mean_size": 6.9, "mean_absolute_difference_in_changes_between_members_as_percent_of_their_mean_size": 38.9}}}, {"quantity": "log₁₀ K of binding, with no outer waters", "methods_and_checks": ["Single points in def2-TZVPD and SMD water, with any CCSD(T) in a local approximation (DLPNO) and near its basis limit, on B3LYP-D4's structures and vibrations of the lowest forms that a learned potential proposed, at 25 °C. Each species' form was chosen by ωB97M-V, allowing for outer waters, and so needn't be its lowest without them, or in another method. Against 553 binding constants that were measured, or follow from measured constants, ωB97M-V's values with no outer waters were 9.3 powers of ten off on average (185% of their mean size), with a mean error of +9.3. The other methods' average misses were: PBE0-D3(BJ) 10.0, r²SCAN-D4 10.1, LC-ωPBE-D3(BJ) 10.4, CCSD(T) 9.1 (on 188). Between like-charged cases that differ only in the ion or the ligand, the 2741 changes were off by 121% of their measured mean size, and 93% of the 1754 of a power of ten or more had the right sign. Within one oxidation state, the 2708 changes were off by 120% of their measured mean size, and 93% of the 1736 of a power of ten or more had the right sign. The check of ωB97M-V, whose marks were 2 powers of ten, 50% and 85%, was missed."], "members": [{"member": "Co", "note": "[Co(H₂O)₆]²⁺ + C₄H₄O₄²⁻ ⇌ [Co(C₄H₄O₄)(H₂O)₅] + H₂O.", "ωB97M-V": 13.0, "PBE0-D3(BJ)": 13.5, "r²SCAN-D4": 14.4, "LC-ωPBE-D3(BJ)": 12.5}, {"member": "Ni", "note": "[Ni(H₂O)₆]²⁺ + C₄H₄O₄²⁻ ⇌ [Ni(C₄H₄O₄)(H₂O)₅] + H₂O.", "ωB97M-V": 13.6, "PBE0-D3(BJ)": 14.2, "r²SCAN-D4": 15.5, "LC-ωPBE-D3(BJ)": 13.2}, {"member": "Cu", "note": "[Cu(H₂O)₆]²⁺ + C₄H₄O₄²⁻ ⇌ [Cu(C₄H₄O₄)(H₂O)₅] + H₂O.", "ωB97M-V": 15.1, "PBE0-D3(BJ)": 16.0, "r²SCAN-D4": 17.7, "LC-ωPBE-D3(BJ)": 15.1}, {"member": "Zn", "note": "[Zn(H₂O)₆]²⁺ + C₄H₄O₄²⁻ ⇌ [Zn(C₄H₄O₄)(H₂O)₅] + H₂O.", "ωB97M-V": 10.8, "PBE0-D3(BJ)": 11.6, "r²SCAN-D4": 12.4, "LC-ωPBE-D3(BJ)": 10.5}], "agreement": {"margin": 0.5, "all methods": {"on_each_member's_sign": {"agree": 4, "disagree": 0}, "on_each_pair's_order": {"agree": 6, "disagree": 0}}, "PBE0-D3(BJ) against ωB97M-V": {"on_each_member's_sign": {"agree": 4, "disagree": 0}, "on_each_pair's_order": {"agree": 6, "disagree": 0}, "mean_difference": 0.7, "mean_absolute_difference_as_percent_of_the_mean_size": 5.3, "mean_absolute_difference_in_changes_between_members_as_percent_of_their_mean_size": 10.4}, "r²SCAN-D4 against ωB97M-V": {"on_each_member's_sign": {"agree": 4, "disagree": 0}, "on_each_pair's_order": {"agree": 6, "disagree": 0}, "mean_difference": 1.88, "mean_absolute_difference_as_percent_of_the_mean_size": 14.3, "mean_absolute_difference_in_changes_between_members_as_percent_of_their_mean_size": 28.9}, "LC-ωPBE-D3(BJ) against ωB97M-V": {"on_each_member's_sign": {"agree": 4, "disagree": 0}, "on_each_pair's_order": {"agree": 6, "disagree": 0}, "mean_difference": -0.3, "mean_absolute_difference_as_percent_of_the_mean_size": 2.3, "mean_absolute_difference_in_changes_between_members_as_percent_of_their_mean_size": 11.9}}}, {"quantity": "the product's shortest bond from the centre to that ligand, in Å", "methods_and_checks": ["B3LYP-D4 in C-PCM water, with no outer waters. Each species' form was chosen by ωB97M-V, allowing for outer waters, and so needn't be its lowest without them, or in another method."], "members": [{"member": "Co", "note": "In [Co(C₄H₄O₄)(H₂O)₅].", "B3LYP-D4": 2.056}, {"member": "Ni", "note": "In [Ni(C₄H₄O₄)(H₂O)₅].", "B3LYP-D4": 2.04}, {"member": "Cu", "note": "In [Cu(C₄H₄O₄)(H₂O)₅].", "B3LYP-D4": 1.958}, {"member": "Zn", "note": "In [Zn(C₄H₄O₄)(H₂O)₅].", "B3LYP-D4": 2.074}]}]}